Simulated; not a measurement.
{"formula": "KAg2RhCl6", "space_group": "R-3", "property": "effective masses", "method": {"name": "r²SCAN+rVV10 without spin–orbit coupling or phonons, as the bare bands' conductivity masses, averaged over each edge's carriers at 300 K", "program": "The DFT code and BoltzTraP2 26.3.1"}, "notes": ["A carrier's mass is the harmonic mean over directions.", "The distance to the next band is the least at one k-point, among the states within 0.1 eV of the edge.", "Values are capped at 50 mₑ. A heavier mass is only rough, and the interpolation's noise can make it far too light.", "Coordinates of k are in the reciprocal axes of the conventional cell.", "The remaining notes are on the crystal's structure and ground state.", "r²SCAN+rVV10 puts Cu's and Ag's filled d levels too high, so such a compound's gap is typically 1 to 2 eV too narrow, and can close."], "caution": "Some of these results are doubtful; see the notes after them.", "values": {"electron_mass_mₑ": 9.0, "electron_masses_by_direction_mₑ": {"in the ab plane": 9.0, "along c": 9.1}, "electron_density_of_states_mass_mₑ": 15, "effective_density_of_conduction_states_at_300_K_per_cm3": 1.5e+21, "conduction_bottom_at": "zone-boundary point k = (0, 0.5, 1)", "distance_to_the_next_conduction_band_eV": 0.0, "hole_mass_mₑ": 4.2, "hole_masses_by_direction_mₑ": {"in the ab plane": 2.9, "along c": "over 50"}, "hole_density_of_states_mass_mₑ": 12, "effective_density_of_valence_states_at_300_K_per_cm3": 1.1e+21, "valence_top_at": "zone-boundary point k = (0.5, 0, 0.5)", "distance_to_the_next_valence_band_eV": 0.0}, "structure": {"cell": {"a": 6.643, "c": 20.334}, "sites": [["K", "3a", 0, 0, 0], ["Ag", "6c", 0, 0, 0.1822], ["Rh", "3b", 0, 0, 0.5], ["Cl", "18f", 0.0105, 0.293, 0.567]], "relaxed_in": "r²SCAN+rVV10", "starting_structure": "a calculated one from the Alexandria database"}, "ground_state": {"method": "r²SCAN+rVV10", "program": "dft", "energy_above_hull_meV_per_atom": 39, "magnetic_order": "none"}, "notes_on_the_results": {"notes": ["The valence band comes within 0.02 eV of its top at the zone-boundary point k = (0, 0.5, 1) too.", "Holes, whose edge lies at the zone-boundary point k = (0.5, 0, 0.5): 2.89 mₑ in the ab plane and 60 along c, with a harmonic mean of 4.23. Their band comes within 0.02 eV of that edge at the zone-boundary point k = (0, 0.5, 1), where the gap counts as direct. Their density-of-states mass, with all bands and valleys, is 12.4 mₑ. At the edge's own wavevector, the next band lies 0.08 eV lower. Among the states within 0.1 eV of the edge, that vertical distance falls to zero.", "HSE06 puts a band edge in another valley, so the masses may differ from these."], "on_the_method": {"known_error": "We have no test on bands as narrow as its electrons' and holes', whose masses depend strongly on the functional, and whose real carriers often hop as small polarons."}}, "run_times": {"this_property": ["r²SCAN+rVV10 single point with band energies, 2 runs (10 atoms, 50 k-points): 8 s (bands at 36 k-points) and 10 s (bands at 18 k-points) on 4 vCPUs (Intel Xeon).", "r²SCAN+rVV10 single point with band energies, 4 runs (10 atoms, 50 k-points): from 10 s (bands at 266 k-points) to 13 s (bands at 320 k-points) on 16 vCPUs (Intel Xeon), summing to 45 s.", "BoltzTraP2, band interpolation and Boltzmann transport (10 atoms, 6 bands, 554 irreducible k-points): 21 s on 4 vCPUs (Intel Xeon).", "Together these used 15 vCPU-minutes."]}}